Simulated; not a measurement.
{"formula": "Zr3Se", "space_group": "Pnma", "property": "relaxed structure and formation energy", "method": {"name": "r²SCAN", "program": "dft", "known_error": "On compounds other than oxides and halides in our tests, it missed measured formation enthalpies by 0.06 eV per atom and volumes by 1.6% on average. Its competing phases and elements may have used any of our builds. Put on one zero, their energies agreed within 0.13 meV per atom in nine of ten, but about one magnetic run in fifty ended in another state."}, "notes": ["A learned potential took the relaxation's first steps, and DFT finished it. No distortion of lower symmetry was looked for, except any that an order of spins or orbitals brings, so the crystal may be unstable against one.", "The hull is built from a list of measured and predicted phases of these elements, in the same method. Most of those were relaxed by a learned potential and then loosely by DFT, which in a few left the potential's cell as it was.", "In our tests the cohesive energies of 22 transition metals missed by 0.4 eV per atom on average, and a compound carries its elements' errors in proportion.", "The states at the Fermi level are averaged over about 0.1 eV.", "A label such as Zr1 counts that element's sites, in the structure's order.", "The formation energy is relative to ω-Zr (lower in r²SCAN than its usual form) and trigonal Se."], "structure": {"cell": {"a": 6.708, "b": 8.734, "c": 5.679}, "sites": [["Zr", "4c", 0.0233, 0.25, 0.1267], ["Zr", "8d", 0.1995, 0.0402, 0.6282], ["Se", "4c", 0.3956, 0.25, 0.9047]], "relaxed_in": "r²SCAN", "before_relaxation": {"source": "a calculated one from the Alexandria database", "space_group": "Pnma", "cell": {"a": 6.73, "b": 8.739, "c": 5.69}, "sites": [["Zr", "4c", 0.0213, 0.25, 0.1233], ["Zr", "8d", 0.1999, 0.0402, 0.6292], ["Se", "4c", 0.3964, 0.25, 0.9063]]}}, "values": {"formation_energy_eV_per_atom": -0.785, "energy_above_hull_meV_per_atom": 9, "cohesive_energy_eV_per_atom": 5.68, "band_gap_eV": 0.0, "states_at_fermi_level_per_eV_per_atom": 0.61, "unenhanced_sommerfeld_coefficient_mJ_per_K2_per_mol_of_atoms": 1.43, "density_g_per_cm3": 7.04, "volume_Å3_per_atom": 20.79, "magnetic_order": "none", "dimensions_of_bonding": 3, "is_polar": false, "nearest_neighbours_Å": {"Zr–Se": 2.75}, "neighbours": {"Zr1": "3 Se (2 at 2.80 and 1 at 3.14 Å, the nearest two 135° apart) and 12 Zr at 3.14 to 3.63 Å", "Zr2": "3 Se (2 at 2.75 and 1 at 2.91 Å) and 11 Zr at 3.00 to 3.66 Å", "Se": "9 Zr at 2.75 to 3.14 Å"}, "lowest_mixture_of_other_formulas": [{"formula": "Zr2Se", "space_group": "Pnnm", "share_of_atoms": 0.75, "formation_energy_eV_per_atom": -1.058, "structure_is_from": "the Materials Project"}, {"formula": "Zr", "share_of_atoms": 0.25}], "energy_above_that_mixture_meV_per_atom": 9}, "notes_on_the_results": {"notes": ["Through its 3 Se, Zr1 shares edges with 2 Zr, and corners with 20 Zr (Zr–Se–Zr 65 to 146°). Through its 3 Se, Zr2 shares edges with 3 Zr, and corners with 18 Zr (Zr–Se–Zr 64 to 141°).", "Another structure of this formula, one from Alexandria in space group P4_2/n, lies 3 meV per atom below the crystal, which counts as a tie, and has nearly the same volume.", "No lower state came from starting with parallel or opposed spins."]}, "run_times": {"relaxation_and_ground_state": ["The learned potential PET-MAD, first guess at the structure, which DFT may not use (16 atoms): 8 s on 4 vCPUs (AMD EPYC).", "r²SCAN single point, 3 runs (16 atoms): from 11 s (96 k-points, light settings) to 23 s (36 k-points, spin-polarised) on 4 vCPUs (AMD EPYC), summing to 51 s.", "r²SCAN single point, 9 runs: from 11 s (16 atoms, 96 k-points, spin-polarised, light settings) to 33 s (32 atoms, 48 k-points, spin-polarised, light settings) on 16 vCPUs (AMD EPYC), summing to 2.6 min.", "r²SCAN relaxation (16 atoms, 120 k-points, 7 steps): 19 s on 16 vCPUs (AMD EPYC).", "r²SCAN single point with band energies (16 atoms, 144 k-points, bands at 150 k-points): 24 s on 16 vCPUs (AMD EPYC).", "Together these used 57 vCPU-minutes."]}}